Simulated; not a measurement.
{"material": "amorphous SiO₂/largely crystalline HfO₂ with an oxide layer of 50% B and 50% Sr", "family": "dipole layers between amorphous silica and largely crystalline hafnia", "design": {"dopant": "B", "codopant": "Sr", "share": 50}, "added_cations_1e14_per_cm2": {"B": 3.63, "Sr": 3.63}, "method": "Learned potentials made this structure. NEP89 quenched the two films, and PET-MAD relaxed them, and then, with every mass set to 25 u, melted the middle of the stack at 5000 K, held it at 3200 K for 4.5 ps, cooled it to 1400 K in 9 ps and then to 100 K, and relaxed it. r²SCAN at 500 eV (PAW, Γ point, dipole correction) then relaxed it for up to 12 steps, towards 0.12 eV/Å. Atoms tagged 0 stayed where the potentials put them, and those tagged 2 moved as one body. The undoped stacks' and crystalline oxides' values were calculated beforehand in the DFT code, with the same PAW files. A threshold shift is the vacuum step of a blank, which is the same stack with a layer of HfO₂, less this stack's.", "check_against_measurements": "This method missed its check: for six elements, differences between mean shifts were 0.32 V off, where 0.25 was allowed and predicting no change gives 0.44. That supports a large change's direction, and not its size. The other quantities are unchecked. No measured shift was compared for B. Measured with Sr alone, in other stacks: the most negative of five caps of unknown dose (Kirsch et al., Applied Physics Letters, 2008), whose shifts were 0.25 to 0.6 V in size (Sivasubramani et al., VLSI Symposium 2007).", "limits": "There is no silicon channel, gate metal or fixed charge, and the layer was put at the interface by hand. The potentials have no explicit long-range electrostatics. PET-MAD's energies favour large dipoles more than r²SCAN's do, so it probably exaggerates differences between layers. The slab's free faces can set its gap. The melt's height is fixed by an assumed volume for each oxide, which the added thickness mostly repeats.", "note": "This is one small glass. Its step scatters from glass to glass by 0.6 to 1.2 V, depending on the layer, so only the mean of many is a prediction. A state's shares are as the DFT code divides it among the atoms, and another division would give other shares.", "zero_of_the_shifts": "The blank only adds HfO₂ to HfO₂, which should shift nothing, yet its vacuum step lies 0.26 ± 0.05 V from that of the stack with no layer, for an unknown cause. So the zero of these shifts is unsure by about that much, and those from the blank were mostly more negative than the measured ones.", "threshold_shift_of_all_cells_V": {"mean": -0.779, "standard_error": 0.09, "cells": 127, "mean_from_the_stack_with_no_layer": -0.516}, "r2SCAN": {"vacuum_step_hafnia_less_silica_eV": 0.955, "slab_gap_eV": 3.337, "highest_filled_state_shares": {"Si": 0.0, "O": 0.95, "Hf": 0.05, "B": 0.0, "Sr": 0.0}, "lowest_empty_state_shares": {"Si": 0.22, "O": 0.72, "Hf": 0.01, "B": 0.01, "Sr": 0.05}, "threshold_shift_V": -3.096, "largest_force_left_eV_per_angstrom": 0.106, "dopants": {"B": {"effective_coordination_number": 2.95, "oxygen_bond_angstrom": 1.373, "share_of_its_oxygens_on_Si": 0.33, "share_of_its_oxygens_on_Hf": 0.67}, "Sr": {"effective_coordination_number": 5.4, "oxygen_bond_angstrom": 2.534, "share_of_its_oxygens_on_Si": 0.3, "share_of_its_oxygens_on_Hf": 0.7}}, "Si_O_Si_bridges": 42, "oxygens_on_one_Si": 13, "O_O_bonds": 0}, "structure_from_the_learned_potentials": {"cell_angstrom": [10.5, 10.5, 29.0], "elements": "Si Si O O O Si O Si Si O O Si O O Si O O O O O O Si O O Si Si Si Si O O O Si O O O O Si O Si O O O O O Si O O O Si O O Si O Si O O Si O O O Si O Si O O O O O Si O Si O Hf O Hf O O O O O O O O O Hf Hf Hf Hf O O O O O O O Hf Hf Hf O O O O O Hf Hf O O O O Hf O Hf O O O Hf O Hf Hf O Hf O O Hf O O O O Hf Hf Hf O Hf O O O O O Hf O Hf O O O O B O O Sr Sr Sr B O Sr B B O O O O O O", "tags": "110100111011100001001011010000100110001000000011011111000101111100111011111111111121212121222112112221222221222212122122121212212121112121111222111111111111111111", "positions_angstrom": [[9.887, 3.945, 18.841], [5.634, 7.442, 9.544], [6.332, 1.3, 5.257], [10.261, 7.262, 13.954], [5.314, 8.679, 8.465], [4.929, 1.329, 6.111], [5.483, 0.337, 13.36], [7.967, 2.952, 10.357], [0.479, 9.673, 11.795], [9.841, 3.925, 6.984], [7.064, 10.224, 11.172], [6.928, 7.366, 12.322], [2.227, 4.906, 9.99], [1.359, 10.039, 5.504], [8.41, 9.022, 7.451], [3.289, 8.158, 5.684], [5.456, 6.79, 6.48], [6.525, 3.062, 10.991], [3.045, 9.826, 7.697], [9.927, 9.384, 7.022], [4.375, 6.454, 10.054], [8.284, 3.799, 7.446], [2.847, 2.24, 10.033], [9.745, 10.245, 10.97], [10.483, 0.13, 6.149], [10.065, 6.959, 12.358], [7.74, 1.018, 6.032], [6.879, 6.454, 7.175], [4.402, 2.863, 6.191], [0.426, 1.409, 7.019], [8.31, 1.452, 9.716], [3.821, 6.833, 6.463], [3.861, 0.31, 5.421], [9.072, 3.344, 11.541], [0.03, 3.822, 13.938], [8.003, 7.577, 6.846], [0.567, 2.962, 7.411], [3.082, 6.84, 7.942], [1.648, 3.346, 10.132], [7.867, 2.301, 7.018], [8.279, 9.181, 9.043], [9.19, 0.723, 5.278], [6.716, 6.516, 8.794], [3.444, 5.372, 5.837], [4.472, 10.071, 8.47], [1.948, 3.514, 6.836], [9.398, 5.46, 19.524], [4.132, 10.461, 10.008], [2.856, 9.693, 6.067], [0.033, 5.502, 11.938], [1.153, 3.218, 11.65], [3.309, 5.722, 9.081], [6.186, 7.831, 10.982], [10.346, 3.934, 12.35], [8.104, 3.951, 9.038], [0.556, 2.949, 9.029], [3.469, 4.04, 6.786], [8.478, 7.056, 12.026], [7.447, 10.14, 6.813], [4.774, 4.588, 14.184], [6.873, 10.262, 12.78], [1.832, 10.441, 11.306], [0.407, 8.638, 14.621], [2.115, 3.771, 16.394], [3.98, 4.497, 8.292], [5.157, 0.792, 7.645], [1.891, 8.493, 15.111], [6.11, 6.098, 12.95], [3.109, 0.854, 10.886], [7.414, 4.981, 6.75], [8.342, 10.408, 10.18], [0.486, 8.051, 11.556], [7.702, 6.725, 19.408], [9.831, 9.136, 15.747], [7.6, 1.604, 19.636], [2.894, 6.008, 18.886], [9.152, 2.986, 19.978], [4.426, 4.593, 17.136], [0.59, 7.426, 17.838], [0.553, 1.275, 15.426], [5.871, 2.584, 20.153], [4.12, 1.9, 17.51], [2.399, 9.544, 23.734], [8.037, 8.044, 17.926], [2.396, 2.86, 22.209], [4.313, 1.303, 19.587], [5.896, 8.108, 22.214], [9.816, 8.897, 18.193], [4.147, 6.705, 21.728], [3.667, 9.997, 19.308], [9.398, 9.54, 23.739], [7.646, 9.227, 21.921], [2.396, 1.484, 23.681], [0.05, 2.297, 18.032], [8.129, 0.534, 13.368], [4.149, 0.194, 23.306], [9.142, 0.63, 15.043], [0.171, 3.137, 15.857], [2.397, 6.734, 23.684], [0.647, 9.227, 21.918], [0.65, 6.706, 21.727], [5.04, 9.834, 16.238], [0.647, 3.977, 21.916], [5.897, 2.86, 22.209], [7.648, 0.193, 23.307], [2.394, 4.292, 23.735], [7.645, 6.707, 21.728], [2.882, 2.743, 19.874], [4.146, 1.456, 21.725], [7.647, 5.444, 23.307], [0.649, 1.455, 21.723], [9.397, 2.859, 22.208], [9.56, 7.977, 20.0], [5.898, 4.288, 23.738], [7.355, 2.438, 17.863], [4.146, 5.444, 23.309], [7.648, 1.455, 21.724], [3.965, 8.02, 19.372], [0.648, 5.443, 23.306], [9.397, 6.73, 23.681], [2.898, 4.067, 18.397], [4.147, 3.978, 21.92], [2.15, 8.0, 20.178], [9.397, 8.109, 22.213], [9.203, 0.419, 18.949], [4.15, 9.23, 21.917], [9.397, 1.479, 23.677], [0.953, 4.463, 18.963], [2.398, 8.11, 22.211], [6.135, 0.914, 16.893], [0.648, 0.194, 23.305], [6.166, 0.37, 18.841], [7.458, 4.021, 16.66], [3.808, 8.201, 17.389], [5.896, 9.538, 23.743], [0.711, 10.475, 18.013], [9.398, 4.29, 23.736], [6.071, 2.64, 15.736], [4.198, 3.247, 15.732], [7.097, 5.421, 18.047], [0.842, 6.49, 19.584], [5.898, 1.478, 23.676], [7.648, 3.978, 21.919], [5.894, 6.729, 23.684], [0.233, 9.812, 13.417], [4.345, 1.086, 13.43], [3.771, 1.534, 14.56], [7.715, 10.465, 16.214], [2.563, 0.011, 16.495], [4.682, 4.056, 11.677], [2.781, 6.482, 16.139], [5.942, 5.342, 14.154], [3.795, 1.493, 12.209], [7.431, 7.792, 15.684], [4.691, 8.509, 16.342], [10.366, 0.98, 18.38], [8.736, 2.538, 15.523], [9.458, 4.308, 17.227], [6.906, 8.673, 13.301], [5.045, 7.523, 15.522], [5.9, 7.723, 19.978], [6.943, 5.299, 15.058]]}, "structure_after_r2SCAN": {"cell_angstrom": [10.5, 10.5, 29.0], "elements": "Si Si O O O Si O Si Si O O Si O O Si O O O O O O Si O O Si Si Si Si O O O Si O O O O Si O Si O O O O O Si O O O Si O O Si O Si O O Si O O O Si O Si O O O O O Si O Si O Hf O Hf O O O O O O O O O Hf Hf Hf Hf O O O O O O O Hf Hf Hf O O O O O Hf Hf O O O O Hf O Hf O O O Hf O Hf Hf O Hf O O Hf O O O O Hf Hf Hf O Hf O O O O O Hf O Hf O O O O B O O Sr Sr Sr B O Sr B B O O O O O O", "tags": "110100111011100001001011010000100110001000000011011111000101111100111011111111111121212121222112112221222221222212122122121212212121112121111222111111111111111111", "positions_angstrom": [[10.06, 4.04, 18.771], [5.648, 7.454, 9.55], [6.332, 1.3, 5.257], [10.307, 7.319, 13.871], [5.314, 8.679, 8.465], [4.929, 1.329, 6.111], [5.535, 0.315, 13.292], [8.014, 2.948, 10.358], [0.548, 9.694, 11.735], [9.841, 3.925, 6.984], [7.116, 10.257, 11.146], [7.03, 7.415, 12.268], [2.218, 4.921, 9.962], [1.359, 10.039, 5.504], [8.41, 9.022, 7.451], [3.289, 8.158, 5.684], [5.456, 6.79, 6.48], [6.572, 3.027, 10.989], [3.045, 9.826, 7.697], [9.927, 9.384, 7.022], [4.395, 6.454, 10.047], [8.284, 3.799, 7.446], [2.878, 2.263, 9.984], [9.81, 10.249, 10.903], [10.483, 0.13, 6.149], [10.14, 6.999, 12.277], [7.74, 1.018, 6.032], [6.879, 6.454, 7.175], [4.402, 2.863, 6.191], [0.426, 1.409, 7.019], [8.375, 1.465, 9.685], [3.821, 6.833, 6.463], [3.861, 0.31, 5.421], [9.125, 3.373, 11.513], [0.117, 3.885, 13.903], [8.003, 7.577, 6.846], [0.567, 2.962, 7.411], [3.082, 6.84, 7.942], [1.667, 3.352, 10.116], [7.867, 2.301, 7.018], [8.279, 9.181, 9.043], [9.19, 0.723, 5.278], [6.716, 6.516, 8.794], [3.444, 5.372, 5.837], [4.472, 10.071, 8.47], [1.948, 3.514, 6.836], [9.589, 5.539, 19.449], [4.165, 10.478, 9.995], [2.856, 9.693, 6.067], [0.094, 5.529, 11.878], [1.192, 3.221, 11.632], [3.316, 5.729, 9.084], [6.209, 7.875, 10.966], [10.4, 3.971, 12.328], [8.104, 3.951, 9.038], [0.556, 2.949, 9.029], [3.469, 4.04, 6.786], [8.567, 7.123, 11.882], [7.447, 10.14, 6.813], [4.907, 4.642, 14.126], [6.961, 10.298, 12.76], [1.882, 10.487, 11.251], [0.512, 8.671, 14.545], [2.284, 3.836, 16.313], [3.98, 4.497, 8.292], [5.157, 0.792, 7.645], [2.014, 8.505, 14.973], [6.252, 6.126, 12.884], [3.159, 0.899, 10.862], [7.414, 4.981, 6.75], [8.389, 10.423, 10.163], [0.589, 8.076, 11.484], [7.876, 6.793, 19.345], [9.979, 9.188, 15.689], [7.782, 1.66, 19.569], [3.091, 6.059, 18.82], [9.329, 3.049, 19.871], [4.617, 4.624, 17.064], [0.786, 7.493, 17.765], [0.699, 1.309, 15.364], [6.055, 2.64, 20.067], [4.288, 1.932, 17.427], [2.593, 9.591, 23.655], [8.23, 8.111, 17.871], [2.59, 2.907, 22.129], [4.494, 1.35, 19.535], [6.09, 8.156, 22.135], [10.007, 8.958, 18.156], [4.341, 6.753, 21.649], [3.859, 10.048, 19.203], [9.592, 9.587, 23.66], [7.84, 9.275, 21.842], [2.59, 1.531, 23.602], [0.255, 2.349, 17.934], [8.204, 0.605, 13.319], [4.343, 0.242, 23.227], [9.271, 0.686, 14.981], [0.34, 3.162, 15.824], [2.591, 6.782, 23.604], [0.841, 9.274, 21.839], [0.844, 6.754, 21.648], [5.203, 9.879, 16.16], [0.841, 4.025, 21.836], [6.091, 2.908, 22.129], [7.842, 0.24, 23.228], [2.588, 4.34, 23.656], [7.839, 6.755, 21.649], [3.06, 2.794, 19.799], [4.34, 1.504, 21.645], [7.841, 5.491, 23.228], [0.843, 1.503, 21.644], [9.591, 2.907, 22.129], [9.757, 8.042, 19.932], [6.092, 4.336, 23.658], [7.489, 2.496, 17.789], [4.34, 5.491, 23.23], [7.842, 1.503, 21.645], [4.154, 8.071, 19.307], [0.842, 5.49, 23.227], [9.591, 6.778, 23.602], [3.08, 4.126, 18.342], [4.341, 4.025, 21.841], [2.34, 8.062, 20.093], [9.591, 8.157, 22.133], [9.368, 0.497, 18.817], [4.344, 9.277, 21.838], [9.591, 1.527, 23.598], [1.135, 4.527, 18.87], [2.592, 8.158, 22.132], [6.287, 0.967, 16.846], [0.842, 0.242, 23.225], [6.349, 0.419, 18.778], [7.606, 4.065, 16.603], [3.999, 8.225, 17.311], [6.09, 9.585, 23.663], [0.92, 10.527, 17.977], [9.592, 4.338, 23.656], [6.217, 2.677, 15.647], [4.346, 3.28, 15.683], [7.28, 5.499, 17.966], [1.036, 6.555, 19.52], [6.092, 1.525, 23.596], [7.842, 4.025, 21.839], [6.088, 6.776, 23.604], [0.309, 9.852, 13.346], [4.432, 1.108, 13.382], [3.877, 1.57, 14.508], [7.857, 10.512, 16.139], [2.73, 0.027, 16.45], [4.762, 4.082, 11.696], [2.934, 6.531, 16.076], [6.081, 5.384, 14.099], [3.872, 1.537, 12.162], [7.602, 7.825, 15.658], [4.863, 8.552, 16.253], [10.558, 1.037, 18.287], [8.894, 2.574, 15.476], [9.617, 4.358, 17.16], [7.047, 8.707, 13.261], [5.202, 7.58, 15.411], [6.095, 7.785, 19.894], [7.087, 5.346, 14.988]]}, "run_times": ["melt and quench of 2 cells with the learned potential PET-MAD, 64 runs (162 atoms): 2,868 to 6,389 s each on 4 vCPUs (AMD EPYC).", "r²SCAN relaxation, 128 runs (162 atoms): 114 to 1,656 s each on 16 vCPUs (AMD EPYC, Intel Xeon).", "HSE06 single point, 4 runs (162 atoms): 556 to 766 s each on 16 vCPUs (AMD EPYC, Intel Xeon)."]}